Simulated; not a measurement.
{"formula": "PdAuF5", "space_group": "P-1", "property": "infrared spectrum", "method": {"name": "r²SCAN, from the harmonic vibrations at Γ and the Born charges, with those charges from Berry phases, and with the electronic permittivity in HSE06", "program": "dft", "known_error": "In our tests of r²SCAN on 200 measured infrared and Raman lines of 41 crystals, half of the frequencies were within 1.6% and nine in ten within 7%, soft ones worst, but no intensity was compared with a measurement; none of those tests was on a magnet."}, "notes": ["In our tests HSE06's electronic permittivity was 5% below the measured one in MnO, and 7 to 25% below PBEsol+U's in four oxides.", "By symmetry, the optical modes are 6Ag, seen in Raman spectra alone; and 12Au, seen in infrared spectra alone.", "Only a few kinds of bond are examined in naming a mode's motion, so it may also stretch others.", "The lines are at their harmonic, transverse frequencies. Stability away from Γ wasn't calculated. Intensities are areas, averaged over directions and for a mole of the formula as it's written. A relative one has the largest as 100, and is null where symmetry forbids the line. Only the main shares of the kinetic energy are given.", "The values leave out spin–orbit coupling.", "The remaining notes are on the crystal's structure and ground state.", "r²SCAN can choose the wrong magnetic order, or give one to a crystal that really has none."], "caution": "Some of these results are doubtful; see the notes after them.", "values": {"infrared_active_lines": 12, "strongest_line_cm-1": 569, "its_intensity_km_per_mol": 503, "total_intensity_km_per_mol": 1537, "highest_polar_longitudinal_frequency_cm-1": 624, "lines": [{"frequency_cm-1": 90, "symmetry": "Au", "relative_intensity": 0, "raman_active": false, "kinetic_energy": "Pd 55%, Au 31%"}, {"frequency_cm-1": 113, "symmetry": "Ag", "relative_intensity": null, "raman_active": true, "kinetic_energy": "F 100%"}, {"frequency_cm-1": 119, "symmetry": "Au", "relative_intensity": 0, "raman_active": false, "kinetic_energy": "F 72%, Au 16%"}, {"frequency_cm-1": 139, "symmetry": "Au", "relative_intensity": 1, "raman_active": false, "kinetic_energy": "F 37%, Pd 35%, Au 29%"}, {"frequency_cm-1": 145, "symmetry": "Ag", "relative_intensity": null, "raman_active": true, "kinetic_energy": "F 100%"}, {"frequency_cm-1": 180, "symmetry": "Au", "relative_intensity": 9, "raman_active": false, "kinetic_energy": "Pd 48%, F 44%"}, {"frequency_cm-1": 187, "symmetry": "Au", "relative_intensity": 6, "raman_active": false, "kinetic_energy": "F 74%, Pd 23%"}, {"frequency_cm-1": 213, "symmetry": "Au", "relative_intensity": 5, "raman_active": false, "kinetic_energy": "F 81%"}, {"frequency_cm-1": 215, "symmetry": "Au", "relative_intensity": 1, "raman_active": false, "kinetic_energy": "F 86%"}, {"frequency_cm-1": 222, "symmetry": "Ag", "relative_intensity": null, "raman_active": true, "kinetic_energy": "F 100%"}, {"frequency_cm-1": 259, "symmetry": "Ag", "relative_intensity": null, "raman_active": true, "kinetic_energy": "F 100%"}, {"frequency_cm-1": 318, "symmetry": "Au", "relative_intensity": 0, "raman_active": false, "kinetic_energy": "F 85%", "motion": "stretches Pd–F"}, {"frequency_cm-1": 328, "symmetry": "Au", "relative_intensity": 8, "raman_active": false, "kinetic_energy": "F 81%", "motion": "stretches Pd–F"}, {"frequency_cm-1": 480, "symmetry": "Ag", "relative_intensity": null, "raman_active": true, "kinetic_energy": "F 100%", "motion": "stretches Au–F"}, {"frequency_cm-1": 511, "symmetry": "Au", "relative_intensity": 92, "raman_active": false, "kinetic_energy": "F 86%", "motion": "stretches Pd–F"}, {"frequency_cm-1": 518, "symmetry": "Ag", "relative_intensity": null, "raman_active": true, "kinetic_energy": "F 100%", "motion": "stretches Au–F"}, {"frequency_cm-1": 545, "symmetry": "Au", "relative_intensity": 83, "raman_active": false, "kinetic_energy": "F 85%, Au 15%", "motion": "stretches Au–F"}, {"frequency_cm-1": 569, "symmetry": "Au", "relative_intensity": 100, "raman_active": false, "kinetic_energy": "F 85%", "motion": "stretches Au–F"}]}, "structure": {"cell": {"a": 4.147, "b": 5.016, "c": 5.571, "alpha": 91.38, "beta": 101.3, "gamma": 110.84}, "sites": [["Pd", "1a", 0, 0, 0], ["Au", "1g", 0, 0.5, 0.5], ["F", "1d", 0.5, 0, 0], ["F", "2i", 0.1455, 0.3907, 0.8242], ["F", "2i", 0.2005, 0.249, 0.3603]], "relaxed_in": "r²SCAN", "starting_structure": "a calculated one, made by putting other elements into a structure from the Materials Project or the Crystallography Open Database and relaxing it with the learned potential PET-OMat"}, "ground_state": {"method": "r²SCAN", "program": "dft", "energy_above_hull_meV_per_atom": 27, "magnetic_order": "antiferromagnetic"}, "notes_on_the_results": {"notes": ["The second strongest line, at 511 cm⁻¹, is 92% as strong as the strongest, so a small error could make them change places.", "The Born charges, as means over directions and each element's atoms, are 2.35 for Pd, 2.39 for Au and −0.95 for F. A line's dipole needn't follow from the mean Born charges, since their principal values run from 1.88 to 3.11 for Pd, from 0.69 to 3.30 for Au and from −2.62 to −0.26 for F.", "The remaining notes are on the crystal's structure and ground state.", "Without a U, the gap in r²SCAN of a compound with moments on an open d shell can be several times too narrow."]}, "run_times": {"this_property": ["r²SCAN finite-difference Γ-point phonons with their ground state (14 atoms, 192 k-points, spin-polarised): 6.7 min on 16 vCPUs (AMD EPYC).", "r²SCAN single point with Berry-phase polarisation, 22 runs (14 atoms, 280 k-points, spin-polarised): 14 to 57 s each on 16 vCPUs (AMD EPYC), summing to 15 min.", "HSE06 single point (14 atoms, 48 k-points, spin-polarised): 32 s on 16 vCPUs (AMD EPYC).", "HSE06 DFPT permittivity and Born charges with their ground state (14 atoms, 48 k-points, further k-points of its own for the field's response, spin-polarised): 8.2 min on 32 vCPUs (AMD EPYC).", "Together these used 10 vCPU-hours."]}}